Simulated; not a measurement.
{"formula": "RbAg2F3", "space_group": "Pmmn", "property": "spin–orbit splittings at the band edges", "method": {"name": "r²SCAN with spin–orbit coupling", "program": "dft", "known_error": "In our tests on 11 semiconductors with no atom heavier than tellurium, r²SCAN's split-off energies were typically 5% under the measured ones (in Carrier and Wei, arXiv:cond-mat/0403409), while its gaps are usually too narrow, and its spin splittings have had only one test against measurement (Sakano et al., arXiv:1205.3005)."}, "notes": ["The bands, and so the gap, were made self-consistent with spin–orbit coupling, with no atom moved.", "The crystal has an inversion, which with time reversal keeps every level twofold, so no band's spins are split.", "Coordinates of k are in the reciprocal axes of the conventional cell.", "The remaining notes are on the crystal's structure and ground state.", "r²SCAN puts Cu's and Ag's filled d levels too high, so such a compound's gap is typically 1 to 2 eV too narrow, and can close."], "values": {"r²SCAN_gap_without_the_coupling_eV": 0.72, "r²SCAN_gap_with_the_coupling_eV": 0.69, "valence_top_at": "near k = (0.39, 0, 0.5)", "conduction_bottom_at": "Γ", "valence_spin_splitting_meV": 0, "valence_spin_splitting_coefficient_α_eV_Å": 0, "conduction_spin_splitting_meV": 0, "conduction_spin_splitting_coefficient_α_eV_Å": 0}, "structure": {"origin_choice": 2, "cell": {"a": 3.467, "b": 12.597, "c": 4.73}, "sites": [["Rb", "2a", 0.25, 0.25, 0.2155], ["Ag", "4e", 0.25, 0.5656, 0.2802], ["F", "2b", 0.25, 0.75, 0.2867], ["F", "4e", 0.25, 0.5718, 0.782]], "relaxed_in": "r²SCAN", "starting_structure": "a calculated one from the Alexandria database"}, "ground_state": {"method": "r²SCAN", "program": "dft", "energy_above_hull_meV_per_atom": 33, "magnetic_order": "none"}, "notes_on_the_results": {"notes": ["Without the coupling, neither edge is a threefold level that lies clear of the other bands, so no split-off energy is given."]}, "run_times": {"this_property": ["r²SCAN+SOC single point with band energies (12 atoms, 80 k-points, with a search for the band edges over many further k-points): 9 s on 16 vCPUs (AMD EPYC)."]}}